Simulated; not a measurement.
{"material": "P6/mmm TaB₂(10-11) on P4/mmm Sr₂Nb₅O₉(001)", "family": "joints between two conductors", "design": {"substrate": "Sr2Nb5O9", "film": "TaB2", "fit": 1}, "method": "One abrupt interface between two stoichiometric slabs in vacuum, at 0 K, with the film strained to the substrate. Each crystal was relaxed beforehand in r²SCAN+rVV10 in VASP. The learned potential PET-MAD ranked its faces and endings, and with D3 chose the arrangement, and but for a ferromagnet set the film's thinning and inner displacements and each slab's far face, which DFT holds as they are. r²SCAN+rVV10 in our DFT code (PAW, 480 eV, dipole correction) relaxed up to 6 Å on each side of the interface, and the same atoms of each slab alone, for up to three pairs of endings. The values are those of the pair with the highest work of separation less what its two cuts cost in the potential.", "check_against_measurements": {"summary": "The works were compared with published values for 30 pairs. The 6 pairs of solid elements, whose values rest on estimated surface energies, were 0.27 J/m² off (root mean square), but the 24 of a metal on a carbide, nitride or boride, mostly measured as liquid drops and then raised by 28% (the median by which the solid metals' calculated surface energies exceed their liquids' measured surface tensions), were 1.3 J/m² too high on average, and their differences hardly beat predicting none (1.15 against 1.26 J/m²). The work functions of 41 faces, nearly all of elements, were 0.31 eV off, and 0.11 eV too low on average. Works between other compounds, and the distance, are unchecked. About a fifth of the library was added after this comparison: most of its magnets, ordered alloys and semimetals, every crystal of over 24 atoms, and those with Pr, Nd or a noble gas.", "properties": {"work of separation": {"bar": "missed, with an error in a change of 1.18 J/m², against a bar of 0.45 and 1.44 for predicting no change", "least_change_taken_as_resolved": "1.45 J/m²"}, "contact potential": {"bar": "missed, with an error in a change of 0.41 eV, against a bar of 0.30 and 0.82 for predicting no change", "least_change_taken_as_resolved": "0.45 eV"}}}, "known_limit": "Where a line on other endings gives only their values, their warnings weren't printed. Such an ending may have a field, charge in its bands, next to no gap or rearranged atoms, as about half of those in a test of junctions did.", "warnings": ["Nothing tests whether the two crystals would react, or whether this interface could be grown. Other faces, endings or oxygen contents can give very different values."], "substrate": {"formula": "Sr2Nb5O9", "space_group": "P4/mmm", "lattice_lengths_A": [4.14, 4.14, 12.001], "face": "(001)", "cells_in_the_ending": 1, "outer_planes_before_relaxing": "SrO, NbO₂ at 2.0 Å", "bare_work_function_eV": 1.3}, "film": {"formula": "TaB2", "space_group": "P6/mmm", "lattice_lengths_A": [3.082, 3.082, 3.31], "face": "(10-11)", "cells_in_the_ending": 1, "outer_planes_before_relaxing": "B, Ta at 0.3 Å, B at 0.7 Å, B at 2.1 Å", "bare_work_function_eV": 4.47}, "fit": "8 cells of TaB₂(10-11) on 6 of Sr₂Nb₅O₉(001), with [10-1-2] along [100], in 102.8 Å² and 240 atoms; the film is strained by +0.8% and −2.6% in the plane and +0.2% along its normal", "values": {"work_of_separation_J_per_m2": 1.5, "shortest_distance_across_A": 2.31, "contact_potential_eV": 3.18}, "standard_errors": {}, "definitions": {"work_of_separation_J_per_m2": "The energy to part the interface into two relaxed slabs, with the film still strained.", "shortest_distance_across_A": "The shortest distance between an atom of the substrate and one of the film.", "contact_potential_eV": "The film's work function less the substrate's, on the bare faces that join."}, "search": ["the learned potential PET-MAD, with D3's dispersion, relaxed 32 placings of 2 pairs of endings, and has a work of separation of 1.70 J/m² for this one", "Sr₂Nb₅O₉ ends, before relaxing and in one cell of its face, in SrO, NbO₂ at 2.0 Å", "TaB₂ ends, before relaxing and in one cell of its face, in B, Ta at 0.3 Å, B at 0.7 Å, B at 2.1 Å"], "other_endings": ["in the same DFT with Sr₂Nb₅O₉ ending in NbO₂, Nb₂O at 2.1 Å, which ranks 0.11 J/m² behind: contact potential +1.51 eV and work of separation 1.41 J/m²"], "bonding": "shortest distance across 2.31 Å (Ta–O, the film's atom first); contacts within 1.17 times their covalent radii and 0.7 Å of both atoms' shortest: Ta–O 5.8 per nm² at 2.31–2.56 Å, B–Sr 13.6 per nm² at 2.56–3.17 Å", "structure": {"cell_A": [[8.28, 0.0, 0.0], [0.0, 12.42, 0.0], [0.0, 0.0, 38.4]], "symbols": "O O Nb Nb Nb O Nb O O Sr O Nb O O O Sr O O Nb Nb Nb O Nb O O Sr O Nb O O O Sr O O Nb Nb Nb O Nb O O Sr O Nb O O O Sr O O Nb Nb Nb O Nb O O Sr O Nb O O O Sr O O Nb Nb Nb O Nb O O Sr O Nb O O O Sr O O Nb Nb Nb O Nb O O Sr O Nb O O O Sr B Ta B B Ta B B Ta B B Ta B B Ta B B Ta B B Ta B B Ta B B Ta B B Ta B B Ta B B Ta B B Ta B B Ta B B Ta B B Ta B B Ta B B Ta B B Ta B B Ta B B Ta B B Ta B B Ta B B Ta B B Ta B B Ta B B Ta B B Ta B B Ta B B Ta B B Ta B B Ta B B Ta B B Ta B B Ta B B Ta B B Ta B B Ta B B Ta B B Ta B B Ta B B Ta B B Ta B B Ta B B Ta B B Ta B B Ta B B Ta B", "substrate_atoms": 96, "positions_from_the_learned_potential_A": [[0.0, 2.07, 7.64], [2.06, 0.0, 7.64], [2.08, 2.08, 7.76], [0.0, 2.07, 9.7], [2.07, 12.41, 9.7], [0.0, 12.42, 9.82], [2.07, 2.07, 11.74], [0.0, 2.07, 11.89], [2.07, 0.0, 11.89], [8.28, 12.41, 13.6], [2.07, 2.21, 13.86], [2.07, 2.07, 15.81], [8.28, 2.08, 15.8], [2.05, 0.01, 15.56], [2.09, 1.61, 17.73], [0.1, 12.41, 17.35], [0.0, 6.21, 7.64], [2.06, 4.14, 7.64], [2.08, 6.22, 7.76], [0.0, 6.21, 9.7], [2.07, 4.13, 9.7], [0.0, 4.14, 9.82], [2.07, 6.21, 11.74], [0.0, 6.21, 11.89], [2.07, 4.14, 11.89], [8.28, 4.14, 13.64], [2.07, 6.15, 13.84], [2.07, 6.24, 15.79], [8.28, 6.2, 15.71], [2.06, 4.16, 15.98], [2.11, 6.78, 17.64], [8.14, 4.22, 17.45], [0.0, 10.35, 7.64], [2.06, 8.28, 7.64], [2.08, 10.36, 7.76], [0.0, 10.35, 9.7], [2.07, 8.27, 9.7], [0.0, 8.28, 9.82], [2.07, 10.35, 11.74], [0.0, 10.35, 11.89], [2.07, 8.28, 11.89], [8.28, 8.27, 13.64], [2.06, 10.39, 13.78], [2.05, 10.36, 15.71], [8.28, 10.34, 15.74], [2.06, 8.35, 15.57], [2.09, 10.53, 17.7], [8.21, 8.16, 17.39], [4.14, 2.07, 7.64], [6.2, 0.0, 7.64], [6.22, 2.08, 7.76], [4.14, 2.07, 9.7], [6.21, 12.41, 9.7], [4.14, 12.42, 9.82], [6.21, 2.07, 11.74], [4.14, 2.07, 11.89], [6.21, 0.0, 11.89], [4.14, 12.41, 13.64], [6.21, 1.94, 13.87], [6.21, 2.08, 15.82], [4.14, 2.06, 15.79], [6.2, 12.41, 15.99], [6.22, 2.56, 17.73], [4.0, 12.35, 17.45], [4.14, 6.21, 7.64], [6.2, 4.14, 7.64], [6.22, 6.22, 7.76], [4.14, 6.21, 9.7], [6.21, 4.13, 9.7], [4.14, 4.14, 9.82], [6.21, 6.21, 11.74], [4.14, 6.21, 11.89], [6.21, 4.14, 11.89], [4.14, 4.14, 13.61], [6.2, 6.18, 13.78], [6.19, 6.2, 15.7], [4.14, 6.21, 15.72], [6.19, 4.14, 15.56], [6.23, 6.07, 17.69], [4.23, 4.15, 17.35], [4.14, 10.35, 7.64], [6.2, 8.28, 7.64], [6.22, 10.36, 7.76], [4.14, 10.35, 9.7], [6.21, 8.27, 9.7], [4.14, 8.28, 9.82], [6.21, 10.35, 11.74], [4.14, 10.35, 11.89], [6.21, 8.28, 11.89], [4.14, 8.28, 13.63], [6.22, 10.44, 13.85], [6.21, 10.32, 15.8], [4.14, 10.36, 15.72], [6.19, 8.22, 15.56], [6.24, 9.77, 17.66], [4.08, 8.37, 17.37], [7.88, 12.19, 30.76], [6.14, 1.32, 30.33], [0.24, 1.32, 30.52], [1.3, 1.32, 28.7], [7.82, 12.19, 28.34], [1.89, 12.19, 28.02], [7.15, 1.32, 26.63], [1.21, 1.32, 26.29], [7.7, 12.19, 25.94], [0.51, 12.19, 24.55], [6.99, 1.33, 24.21], [1.06, 1.32, 23.86], [6.32, 12.19, 22.5], [0.38, 12.19, 22.14], [6.88, 1.35, 21.8], [7.97, 1.32, 20.22], [6.2, 12.19, 20.23], [0.28, 12.19, 19.85], [7.88, 2.88, 30.76], [6.14, 4.43, 30.33], [0.24, 4.43, 30.52], [1.3, 4.43, 28.7], [7.82, 2.88, 28.34], [1.89, 2.88, 28.02], [7.15, 4.43, 26.63], [1.21, 4.43, 26.29], [7.7, 2.88, 25.94], [0.51, 2.88, 24.55], [6.99, 4.43, 24.19], [1.05, 4.43, 23.87], [6.3, 2.88, 22.45], [0.38, 2.87, 22.15], [6.86, 4.43, 21.74], [7.96, 4.43, 20.25], [6.2, 2.84, 20.01], [0.31, 2.89, 19.82], [3.74, 1.32, 30.76], [2.0, 2.88, 30.33], [4.38, 2.88, 30.52], [5.44, 2.88, 28.7], [3.68, 1.32, 28.34], [6.03, 1.32, 28.02], [3.01, 2.88, 26.63], [5.35, 2.88, 26.29], [3.56, 1.32, 25.94], [4.65, 1.32, 24.55], [2.85, 2.87, 24.21], [5.2, 2.88, 23.86], [2.16, 1.31, 22.45], [4.52, 1.33, 22.15], [2.74, 2.85, 21.79], [3.83, 2.88, 20.21], [2.06, 1.36, 20.0], [4.45, 1.31, 19.81], [7.88, 5.98, 30.76], [6.14, 7.53, 30.33], [0.24, 7.53, 30.52], [1.3, 7.53, 28.7], [7.82, 5.98, 28.34], [1.89, 5.98, 28.02], [7.15, 7.53, 26.63], [1.21, 7.53, 26.29], [7.7, 5.98, 25.94], [0.51, 5.98, 24.55], [6.99, 7.53, 24.19], [1.06, 7.54, 23.86], [6.3, 5.98, 22.42], [0.38, 5.99, 22.14], [6.87, 7.53, 21.73], [7.97, 7.53, 20.21], [6.2, 5.99, 19.94], [0.31, 5.96, 19.78], [3.74, 4.43, 30.76], [2.0, 5.98, 30.33], [4.38, 5.98, 30.52], [5.44, 5.98, 28.7], [3.68, 4.43, 28.34], [6.03, 4.43, 28.02], [3.01, 5.98, 26.63], [5.35, 5.98, 26.29], [3.56, 4.43, 25.94], [4.65, 4.43, 24.55], [2.85, 5.99, 24.21], [5.2, 5.98, 23.85], [2.18, 4.43, 22.5], [4.52, 4.42, 22.14], [2.75, 5.99, 21.81], [3.84, 5.97, 20.23], [2.06, 4.43, 20.23], [4.42, 4.43, 19.85], [7.88, 9.09, 30.76], [6.14, 10.64, 30.33], [0.24, 10.64, 30.52], [1.3, 10.64, 28.7], [7.82, 9.09, 28.34], [1.89, 9.09, 28.02], [7.15, 10.64, 26.63], [1.21, 10.64, 26.29], [7.7, 9.09, 25.94], [0.51, 9.09, 24.55], [6.99, 10.63, 24.21], [1.06, 10.64, 23.85], [6.31, 9.08, 22.46], [0.38, 9.08, 22.13], [6.89, 10.63, 21.81], [7.98, 10.65, 20.22], [6.21, 9.14, 20.07], [0.31, 9.09, 19.82], [3.74, 7.53, 30.76], [2.0, 9.09, 30.33], [4.38, 9.09, 30.52], [5.44, 9.09, 28.7], [3.68, 7.53, 28.34], [6.03, 7.53, 28.02], [3.01, 9.09, 26.63], [5.35, 9.09, 26.29], [3.56, 7.53, 25.94], [4.65, 7.53, 24.55], [2.85, 9.09, 24.19], [5.2, 9.08, 23.86], [2.17, 7.54, 22.46], [4.52, 7.54, 22.13], [2.73, 9.1, 21.74], [3.83, 9.09, 20.21], [2.07, 7.48, 20.09], [4.45, 7.53, 19.82], [3.74, 10.64, 30.76], [2.0, 12.19, 30.33], [4.38, 12.19, 30.52], [5.44, 12.19, 28.7], [3.68, 10.64, 28.34], [6.03, 10.64, 28.02], [3.01, 12.19, 26.63], [5.35, 12.19, 26.29], [3.56, 10.64, 25.94], [4.65, 10.64, 24.55], [2.85, 12.19, 24.19], [5.19, 12.19, 23.87], [2.16, 10.64, 22.42], [4.52, 10.63, 22.14], [2.72, 12.19, 21.74], [3.82, 12.19, 20.25], [2.06, 10.62, 19.94], [4.45, 10.66, 19.78]], "relaxed_positions_A": [[0.0, 2.07, 7.64], [2.06, 0.0, 7.64], [2.08, 2.08, 7.76], [0.0, 2.07, 9.7], [2.07, 12.41, 9.7], [0.0, 12.42, 9.82], [2.07, 2.07, 11.74], [0.0, 2.07, 11.89], [2.07, 0.0, 11.89], [8.29, 12.41, 13.6], [2.07, 2.2, 13.86], [2.06, 2.07, 15.81], [8.28, 2.08, 15.79], [2.06, 0.01, 15.54], [2.08, 1.62, 17.73], [0.11, 12.41, 17.32], [0.0, 6.21, 7.64], [2.06, 4.14, 7.64], [2.08, 6.22, 7.76], [0.0, 6.21, 9.7], [2.07, 4.13, 9.7], [0.0, 4.14, 9.82], [2.07, 6.21, 11.74], [0.0, 6.21, 11.89], [2.07, 4.14, 11.89], [8.28, 4.15, 13.64], [2.08, 6.14, 13.84], [2.07, 6.24, 15.8], [8.28, 6.21, 15.72], [2.06, 4.17, 16.01], [2.1, 6.8, 17.64], [8.13, 4.21, 17.43], [0.0, 10.35, 7.64], [2.06, 8.28, 7.64], [2.08, 10.36, 7.76], [0.0, 10.35, 9.7], [2.07, 8.27, 9.7], [0.0, 8.28, 9.82], [2.07, 10.35, 11.74], [0.0, 10.35, 11.89], [2.07, 8.28, 11.89], [8.28, 8.28, 13.63], [2.07, 10.4, 13.78], [2.05, 10.36, 15.7], [8.28, 10.35, 15.73], [2.06, 8.35, 15.54], [2.08, 10.52, 17.68], [8.22, 8.2, 17.36], [4.14, 2.07, 7.64], [6.2, 0.0, 7.64], [6.22, 2.08, 7.76], [4.14, 2.07, 9.7], [6.21, 12.41, 9.7], [4.14, 12.42, 9.82], [6.21, 2.07, 11.74], [4.14, 2.07, 11.89], [6.21, 0.0, 11.89], [4.14, 12.41, 13.64], [6.21, 1.95, 13.86], [6.21, 2.08, 15.81], [4.14, 2.07, 15.79], [6.2, 12.4, 16.01], [6.22, 2.54, 17.73], [3.99, 12.36, 17.43], [4.14, 6.21, 7.64], [6.2, 4.14, 7.64], [6.22, 6.22, 7.76], [4.14, 6.21, 9.7], [6.21, 4.13, 9.7], [4.14, 4.14, 9.82], [6.21, 6.21, 11.74], [4.14, 6.21, 11.89], [6.21, 4.14, 11.89], [4.15, 4.14, 13.6], [6.21, 6.17, 13.78], [6.19, 6.21, 15.7], [4.14, 6.22, 15.72], [6.2, 4.14, 15.54], [6.22, 6.07, 17.68], [4.25, 4.15, 17.33], [4.14, 10.35, 7.64], [6.2, 8.28, 7.64], [6.22, 10.36, 7.76], [4.14, 10.35, 9.7], [6.21, 8.27, 9.7], [4.14, 8.28, 9.82], [6.21, 10.35, 11.74], [4.14, 10.35, 11.89], [6.21, 8.28, 11.89], [4.14, 8.28, 13.63], [6.22, 10.43, 13.84], [6.21, 10.32, 15.8], [4.14, 10.36, 15.72], [6.19, 8.22, 15.54], [6.24, 9.77, 17.65], [4.09, 8.36, 17.36], [7.85, 12.18, 30.8], [6.11, 1.32, 30.37], [0.21, 1.32, 30.56], [1.28, 1.32, 28.74], [7.79, 12.18, 28.38], [1.86, 12.18, 28.06], [7.12, 1.32, 26.67], [1.18, 1.32, 26.32], [7.67, 12.18, 25.98], [0.48, 12.18, 24.59], [6.97, 1.32, 24.24], [1.04, 1.31, 23.88], [6.31, 12.18, 22.49], [0.4, 12.18, 22.17], [6.89, 1.34, 21.81], [7.98, 1.32, 20.17], [6.21, 12.18, 20.25], [0.3, 12.19, 19.87], [7.85, 2.87, 30.8], [6.11, 4.42, 30.37], [0.21, 4.42, 30.56], [1.28, 4.42, 28.74], [7.79, 2.87, 28.38], [1.86, 2.87, 28.06], [7.12, 4.42, 26.67], [1.18, 4.42, 26.32], [7.67, 2.87, 25.98], [0.48, 2.87, 24.59], [6.98, 4.42, 24.24], [1.04, 4.42, 23.88], [6.3, 2.87, 22.48], [0.37, 2.87, 22.18], [6.86, 4.43, 21.76], [7.97, 4.42, 20.23], [6.22, 2.83, 20.04], [0.32, 2.88, 19.83], [3.71, 1.32, 30.8], [1.97, 2.87, 30.37], [4.35, 2.87, 30.56], [5.42, 2.87, 28.74], [3.65, 1.32, 28.38], [6.0, 1.32, 28.06], [2.98, 2.87, 26.67], [5.32, 2.87, 26.32], [3.53, 1.32, 25.98], [4.62, 1.32, 24.59], [2.84, 2.87, 24.24], [5.18, 2.87, 23.88], [2.16, 1.31, 22.48], [4.51, 1.32, 22.18], [2.75, 2.85, 21.81], [3.84, 2.86, 20.18], [2.07, 1.36, 20.04], [4.46, 1.3, 19.83], [7.85, 5.97, 30.8], [6.11, 7.53, 30.37], [0.21, 7.53, 30.56], [1.28, 7.53, 28.74], [7.79, 5.97, 28.38], [1.86, 5.97, 28.06], [7.12, 7.53, 26.67], [1.18, 7.53, 26.32], [7.67, 5.97, 25.98], [0.48, 5.97, 24.59], [6.97, 7.52, 24.23], [1.04, 7.53, 23.87], [6.3, 5.98, 22.46], [0.37, 5.98, 22.17], [6.88, 7.52, 21.76], [7.98, 7.52, 20.18], [6.22, 5.99, 19.99], [0.32, 5.95, 19.79], [3.71, 4.42, 30.8], [1.97, 5.97, 30.37], [4.35, 5.97, 30.56], [5.42, 5.97, 28.74], [3.65, 4.42, 28.38], [6.0, 4.42, 28.06], [2.98, 5.97, 26.67], [5.32, 5.97, 26.32], [3.53, 4.42, 25.98], [4.62, 4.42, 24.59], [2.84, 5.98, 24.24], [5.18, 5.98, 23.87], [2.17, 4.42, 22.49], [4.54, 4.42, 22.17], [2.75, 5.99, 21.82], [3.84, 5.97, 20.16], [2.07, 4.42, 20.25], [4.44, 4.42, 19.87], [7.85, 9.08, 30.8], [6.11, 10.63, 30.37], [0.21, 10.63, 30.56], [1.28, 10.63, 28.74], [7.79, 9.08, 28.38], [1.86, 9.08, 28.06], [7.12, 10.63, 26.67], [1.18, 10.63, 26.32], [7.67, 9.08, 25.98], [0.48, 9.08, 24.59], [6.98, 10.63, 24.24], [1.04, 10.63, 23.87], [6.31, 9.07, 22.48], [0.39, 9.07, 22.15], [6.89, 10.62, 21.82], [7.98, 10.64, 20.16], [6.22, 9.14, 20.11], [0.32, 9.08, 19.85], [3.71, 7.53, 30.8], [1.97, 9.08, 30.37], [4.35, 9.08, 30.56], [5.42, 9.08, 28.74], [3.65, 7.53, 28.38], [6.0, 7.53, 28.06], [2.98, 9.08, 26.67], [5.32, 9.08, 26.32], [3.53, 7.53, 25.98], [4.62, 7.53, 24.59], [2.83, 9.08, 24.24], [5.18, 9.07, 23.87], [2.17, 7.53, 22.48], [4.53, 7.54, 22.15], [2.74, 9.09, 21.76], [3.84, 9.08, 20.18], [2.08, 7.47, 20.11], [4.46, 7.53, 19.85], [3.71, 10.63, 30.8], [1.97, 12.18, 30.37], [4.35, 12.18, 30.56], [5.42, 12.18, 28.74], [3.65, 10.63, 28.38], [6.0, 10.63, 28.06], [2.98, 12.18, 26.67], [5.32, 12.18, 26.32], [3.53, 10.63, 25.98], [4.62, 10.63, 24.59], [2.84, 12.18, 24.24], [5.18, 12.18, 23.88], [2.16, 10.63, 22.46], [4.51, 10.62, 22.17], [2.72, 12.18, 21.76], [3.83, 12.19, 20.23], [2.08, 10.62, 19.99], [4.46, 10.65, 19.79]], "largest_force_eV_per_A": 0.056}, "run_times": ["structure search with the learned potential PET-MAD and D3 (240 atoms): 622 s on 16 vCPUs (AMD EPYC).", "r²SCAN+rVV10 relaxation of a slab in our DFT code, 5 runs (96 to 240 atoms): 61 to 1,173 s each on 16 vCPUs (AMD EPYC).", "r²SCAN+rVV10 single point of a slab in our DFT code (240 atoms): 275 s on 60 vCPUs (AMD EPYC).", "r²SCAN+rVV10 single point of a slab in our DFT code (96 atoms): 368 s on 16 vCPUs (AMD EPYC).", "r²SCAN+rVV10 single point of a slab in our DFT code, 2 runs (96 to 144 atoms): 109 to 127 s each on 16 vCPUs (AMD EPYC).", "r²SCAN+rVV10 single point of a slab in our DFT code (240 atoms): 735 s on 60 vCPUs (AMD EPYC)."]}